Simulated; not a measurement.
{"formula": "ScNiIrSn", "space_group": "F-43m", "property": "relaxed structure and formation energy", "method": {"name": "r²SCAN", "program": "our DFT code", "known_error": "On magnetic metals in our tests, it missed measured formation enthalpies by 0.08 eV per atom and volumes by 2% on average. Its competing phases and elements may have used any of our builds. Put on one zero, their energies agreed within 0.13 meV per atom in nine of ten, but about one magnetic run in fifty ended in another state."}, "notes": ["A learned potential took the relaxation's first steps, and DFT finished it. No distortion of lower symmetry was looked for, except any that an order of spins or orbitals brings, so the crystal may be unstable against one.", "The values with spin–orbit coupling rest on a further run, with no atom moved and the spins started along c. All the others leave it out. In our tests on six compounds, our DFT code and VASP differed by 0.01 eV per atom on average in the coupling's effect on the formation energy.", "The hull is built from a list of measured and predicted phases of these elements, in the same method. Most of those were relaxed by a learned potential and then loosely by DFT, which in a few left the potential's cell as it was.", "In our tests the cohesive energies of 22 transition metals missed by 0.4 eV per atom on average, and a compound carries its elements' errors in proportion.", "The states at the Fermi level are averaged over about 0.1 eV.", "The formation energy is relative to hcp Sc (ferromagnetic in r²SCAN, unlike the real metal; the moments lower that metal by about 40 meV per Sc atom), ferromagnetic fcc Ni, fcc Ir and grey Sn.", "Our list of phases has no other structure of this formula, so none was compared.", "r²SCAN puts grey tin, the reference for Sn, about 0.1 eV per atom too far below white tin, the metal (against the real difference in Mehl et al., arXiv:2010.07168). So a metal's formation energy can be about 0.1 eV too high for each Sn atom, as our fit to measured intermetallics also finds, with a wide scatter. That changes its energy above the hull only where elemental Sn is a competing phase.", "r²SCAN can give a metal moments that are too large, or that the real one lacks, and can choose the wrong order."], "values": {"formation_energy_eV_per_atom": -0.614, "energy_above_hull_meV_per_atom": 71, "cohesive_energy_eV_per_atom": 5.38, "band_gap_eV": 0.0, "states_at_fermi_level_per_eV_per_atom": 0.45, "unenhanced_sommerfeld_coefficient_mJ_per_K2_per_mol_of_atoms": 1.07, "density_g_per_cm3": 10.75, "volume_Å3_per_atom": 16.02, "magnetic_order": "antiferromagnetic", "kind_of_order_is_decided_in_this_method": true, "net_moment_μB_per_formula_unit": 0.0, "formation_energy_with_spin_orbit_eV_per_atom": -0.6, "band_gap_with_spin_orbit_eV": 0.0, "states_at_fermi_level_with_spin_orbit_per_eV_per_atom": 0.41, "dimensions_of_bonding": 3, "is_polar": false, "nearest_neighbours_Å": {"Ir–Sn": 2.75, "Sc–Ni": 2.75}, "neighbours": {"Sc": "4 Ni at 2.75 Å, 4 Ir at 2.75 Å and 6 Sn at 3.18 Å", "Ni": "4 Sc at 2.75 Å, 4 Sn at 2.75 Å and 6 Ir at 3.18 Å", "Ir": "4 Sn at 2.75 Å, 4 Sc at 2.75 Å and 6 Ni at 3.18 Å", "Sn": "4 Ir at 2.75 Å, 4 Ni at 2.75 Å and 6 Sc at 3.18 Å"}, "lowest_mixture_of_other_formulas": [{"formula": "Ni3Sn2", "space_group": "Pnma", "share_of_atoms": 0.385, "formation_energy_eV_per_atom": -0.215, "structure_is_from": "the Materials Project"}, {"formula": "ScIr", "space_group": "Pm-3m", "share_of_atoms": 0.308, "formation_energy_eV_per_atom": -1.122, "structure_is_from": "the Materials Project"}, {"formula": "Sc3NiIr2Sn3", "space_group": "P-62m", "share_of_atoms": 0.173, "formation_energy_eV_per_atom": -0.829, "structure_is_from": "OQMD"}, {"formula": "Sc2Ir3Sn2", "space_group": "R3m", "share_of_atoms": 0.135, "formation_energy_eV_per_atom": -0.841, "structure_is_by_analogy": true}], "energy_above_that_mixture_meV_per_atom": 71}, "structure": {"cell": {"a": 6.352}, "sites": [["Sc", "4a", 0, 0, 0], ["Ni", "4c", 0.25, 0.25, 0.25], ["Ir", "4d", 0.75, 0.75, 0.75], ["Sn", "4b", 0.5, 0.5, 0.5]], "relaxed_in": "r²SCAN", "before_relaxation": {"source": "a calculated one from the Alexandria database", "space_group": "F-43m", "cell": {"a": 6.402}, "sites": [["Sc", "4a", 0, 0, 0], ["Ni", "4c", 0.25, 0.25, 0.25], ["Ir", "4d", 0.75, 0.75, 0.75], ["Sn", "4b", 0.5, 0.5, 0.5]]}}, "run_times": {"relaxation_and_ground_state": ["The learned potential PET-OMat, first guess at the structure, which DFT may not use (4 atoms): 9 s on 4 vCPUs (AMD EPYC).", "Our DFT code, r²SCAN single point, 6 runs: from 5 s (4 atoms, 5×5×5 k-mesh, spin-polarised) to 26 s (8 atoms, 256 k-points, spin-polarised, light settings) on 4 vCPUs (AMD EPYC), summing to 69 s.", "Our DFT code, r²SCAN single point (8 atoms, 864 k-points, spin-polarised): 14 s on 16 vCPUs (AMD EPYC).", "Our DFT code, r²SCAN relaxation, 4 runs (4 atoms, 9×9×9 k-mesh, spin-polarised): from 9 s (2 steps) to 13 s (4 steps) on 4 vCPUs (AMD EPYC), summing to 44 s.", "Our DFT code, r²SCAN relaxation, 4 runs (4 atoms, 15×15×15 k-mesh, spin-polarised, 4 steps): 13 to 14 s each on 16 vCPUs (AMD EPYC), summing to 54 s.", "Our DFT code, r²SCAN single point with band energies (8 atoms, 864 k-points, bands at 180 k-points, spin-polarised): 23 s on 16 vCPUs (AMD EPYC).", "Our DFT code, r²SCAN single point with density of states (8 atoms, 196 k-points, 1,568-point k-mesh for the density of states, spin-polarised): 13 s on 16 vCPUs (AMD EPYC).", "Our DFT code, r²SCAN+SOC single point with density of states (8 atoms, 196 k-points, 1,568-point k-mesh for the density of states): 64 s on 16 vCPUs (AMD EPYC).", "Together these used 53 vCPU-minutes."]}}